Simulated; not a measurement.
{"formula": "Ti5NbGa4", "space_group": "P4/mmm", "property": "plasma frequency and Fermi velocity", "method": {"name": "r²SCAN", "program": "The DFT code and BoltzTraP2 26.3.1", "known_error": "In our tests on 28 metals, its plasma frequencies missed the measured ones by 13% in the median and were mostly too high, most of all in the magnets Fe and FeSn, at 1.7 and 2.6 times the measured."}, "notes": ["BoltzTraP2 interpolated the bands from 814 irreducible k-points. The sums over the Fermi surface are at 300 K, without spin–orbit coupling. The plasma frequency is Drude's, unscreened. All electrons are taken to have one mean free path λ, which isn't calculated. Correlations that make electrons heavier are left out.", "These are the figures of the magnetic order that is given, and can change much with that order.", "The remaining notes are on the crystal's structure and ground state.", "r²SCAN can give a metal moments that are too large, or that the real one lacks, and can choose the wrong order."], "values": {"plasma_frequency_eV": 3.01, "rms_fermi_velocity_1e5_m_per_s": 3.22, "resistivity_times_mean_free_path_1e-16_ohm_m2": 18.9, "lowest_plasma_frequency_eV": 0.98, "highest_plasma_frequency_eV": 3.62, "resistivity_times_mean_free_path_along_best_axis_1e-16_ohm_m2": 13.3, "resistivity_times_mean_free_path_along_worst_axis_1e-16_ohm_m2": 122, "spin_polarisation_of_current_percent": -5}, "structure": {"cell": {"a": 3.334, "c": 14.456}, "sites": [["Ti", "1a", 0, 0, 0], ["Ti", "2g", 0, 0, 0.193], ["Ti", "2g", 0, 0, 0.3935], ["Nb", "1d", 0.5, 0.5, 0.5], ["Ga", "2h", 0.5, 0.5, 0.0964], ["Ga", "2h", 0.5, 0.5, 0.2963]], "relaxed_in": "r²SCAN", "starting_structure": "a calculated one from the Alexandria database"}, "ground_state": {"method": "r²SCAN", "program": "dft", "energy_above_hull_meV_per_atom": 117, "magnetic_order": "ferrimagnetic"}, "notes_on_the_results": {"notes": ["The plasma frequency is 3.62 eV in the ab plane and 0.98 along c, with a root mean square of 3.01.", "The resistivity times λ is 13.3 × 10⁻¹⁶ Ω m² in the ab plane and 122 along c, with a harmonic mean of 18.9.", "The mean plasma frequency is 2.08 eV for the majority spin and 2.18 eV for the minority spin, which add in squares. In these sums the two spins have 0.28 and 0.26 states per eV and atom, with root-mean-square velocities of 3.09 and 3.35 × 10⁵ m/s. With one relaxation time, the current's spin polarisation is 5%, in favour of the minority spin."]}, "run_times": {"this_property": ["r²SCAN single point with band energies, 7 runs (10 atoms, 576 k-points, spin-polarised): from 10 s (bands at 132 k-points) to 39 s (bands at 320 k-points) on 16 vCPUs, summing to 2.6 min.", "BoltzTraP2, band interpolation and Boltzmann transport, 4 runs (10 atoms, 19 bands): from 3 s (63 irreducible k-points) to 8 s (814 irreducible k-points) on 4 vCPUs (AMD EPYC), summing to 20 s.", "Together these used 43 vCPU-minutes."]}}